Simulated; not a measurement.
{"formula": "LaYGaSi", "space_group": "Amm2", "property": "relaxed structure and formation energy", "method": {"name": "r²SCAN", "program": "dft", "known_error": "On alloys and other crystals with few anions or none in our tests, it missed measured formation enthalpies by 0.05 eV per atom and volumes by 1.5% on average. Its competing phases and elements may have used any of our builds. Put on one zero, their energies agreed within 0.13 meV per atom in nine of ten, but about one magnetic run in fifty ended in another state."}, "notes": ["A learned potential took the relaxation's first steps, and DFT finished it. No distortion of lower symmetry was looked for, except any that an order of spins or orbitals brings, so the crystal may be unstable against one.", "The hull is built from a list of measured and predicted phases of these elements, in the same method. Most of those were relaxed by a learned potential and then loosely by DFT, which in a few left the potential's cell as it was.", "In our tests the cohesive energies of 22 transition metals missed by 0.4 eV per atom on average, and a compound carries its elements' errors in proportion.", "The states at the Fermi level are averaged over about 0.1 eV.", "Our list of phases has no other structure of this formula, so none was compared."], "caution": "Some of these results are doubtful; see the notes after them.", "values": {"formation_energy_eV_per_atom": -0.789, "energy_above_hull_meV_per_atom": 31, "cohesive_energy_eV_per_atom": 4.68, "band_gap_eV": 0.0, "states_at_fermi_level_per_eV_per_atom": 0.52, "unenhanced_sommerfeld_coefficient_mJ_per_K2_per_mol_of_atoms": 1.23, "density_g_per_cm3": 5.41, "volume_Å3_per_atom": 24.99, "magnetic_order": "ferromagnetic", "kind_of_order_is_decided_in_this_method": false, "net_moment_μB_per_formula_unit": 0.62, "dimensions_of_bonding": 3, "is_polar": true, "nearest_neighbours_Å": {"Ga–Si": 2.55, "Y–Si": 3.08, "La–Ga": 3.12}, "neighbours": {"La": "4 Ga at 3.12 Å, 3 Si (1 at 3.15 and 2 at 3.29 Å), 6 Y (2 at 3.73 and 4 at 3.87 Å) and 2 La at 4.04 Å", "Y": "4 Si at 3.08 Å, 3 Ga (2 at 3.17 and 1 at 3.32 Å) and 6 La (2 at 3.73 and 4 at 3.87 Å)", "Ga": "2 Si at 2.55 Å (105° apart), 4 La at 3.12 Å and 3 Y (2 at 3.17 and 1 at 3.32 Å)", "Si": "2 Ga at 2.55 Å (105° apart), 4 Y at 3.08 Å and 3 La (1 at 3.15 and 2 at 3.29 Å)"}, "lowest_mixture_of_other_formulas": [{"formula": "La2GaSi", "space_group": "P2_1/m", "share_of_atoms": 0.5, "formation_energy_eV_per_atom": -0.782, "structure_is_from": "Alexandria"}, {"formula": "Y2GaSi", "space_group": "P2_1/m", "share_of_atoms": 0.5, "formation_energy_eV_per_atom": -0.858, "structure_is_from": "OQMD"}], "energy_above_that_mixture_meV_per_atom": 31}, "structure": {"cell": {"a": 4.038, "b": 4.435, "c": 11.164}, "sites": [["La", "2a", 0, 0, 0], ["Y", "2b", 0.5, 0, 0.2807], ["Ga", "2b", 0.5, 0, 0.5777], ["Si", "2a", 0, 0, 0.7174]], "relaxed_in": "r²SCAN", "before_relaxation": {"source": "a calculated one from the Alexandria database", "space_group": "Amm2", "cell": {"a": 4.041, "b": 4.429, "c": 11.166}, "sites": [["La", "2a", 0, 0, 0], ["Y", "2b", 0.5, 0, 0.2807], ["Ga", "2b", 0.5, 0, 0.5766], ["Si", "2a", 0, 0, 0.7189]]}}, "notes_on_the_results": {"notes": ["The formation energy is relative to double hcp La, hcp Y (ferromagnetic in r²SCAN, unlike the real metal; the moments lower that metal by about 40 meV per Y atom), α-Ga and diamond Si.", "The magnetic order is undecided, since a rougher run with opposed spins, which are slight within the atomic spheres, ended near or below parallel spins and wasn't followed up. DFT often gives a metal weak moments that the real one lacks, so this one's may not be real."]}, "run_times": {"relaxation_and_ground_state": ["The learned potential PET-MAD, first guess at the structure, which DFT may not use (4 atoms): 13 s on 4 vCPUs (AMD EPYC).", "r²SCAN single point, 9 runs: from 10 s (4 atoms, 448 k-points, light settings) to 27 s (8 atoms, 224 k-points, spin-polarised, light settings) on 4 vCPUs (AMD EPYC), summing to 2.8 min.", "r²SCAN single point, 2 runs (8 atoms, spin-polarised, light settings): 12 s (270 k-points) and 17 s (240 k-points) on 16 vCPUs (AMD EPYC).", "r²SCAN relaxation, 3 runs (4 atoms): from 17 s (400 k-points, spin-polarised, 6 steps) to 69 s (2,160 k-points, spin-polarised, 5 steps) on 16 vCPUs (AMD EPYC), summing to 1.9 min.", "r²SCAN relaxation (4 atoms, 400 k-points, 5 steps): 22 s on 4 vCPUs (AMD EPYC).", "r²SCAN single point with band energies (4 atoms, 2,160 k-points, bands at 347 k-points, spin-polarised): 72 s on 16 vCPUs (AMD EPYC).", "Together these used 70 vCPU-minutes."]}}